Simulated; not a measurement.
{"formula": "Sm2ReO5", "space_group": "P4/n", "property": "Bader charges", "method": {"name": "r²SCAN, with Bader's analysis of the density", "program": "our DFT code", "known_error": "In our tests on ten compounds of lanthanides with 4f in the core, our DFT code's charge on the lanthanide was 0.03 to 0.08 e higher than VASP's, and no other element's differed by more."}, "notes": ["Sites are numbered by element in the order of the structure's list, and are given only where an element's atoms differ by 0.05 e or more.", "A Bader charge is not an oxidation state: in a salt it's usually smaller, and in an alloy it also counts how the atoms share the space.", "Our own script averages the atoms' charges, and gives any maximum of the density on a bond between two like atoms of a non-metal or metalloid to those atoms.", "The values leave out spin–orbit coupling.", "The remaining notes are on the crystal's structure and ground state.", "Sm is calculated as trivalent, with its 4f electrons held in the core, so their moment and levels are left out. Its PAW file is pslibrary's, regenerated with an added f projector that was set by agreement with VASP.", "Sm's empty 4f level may really lie below the conduction band, and narrow the gap.", "The gap in r²SCAN is typically 20 to 30% too narrow, by our tests.", "With spin–orbit coupling a gap in r²SCAN is usually too narrow, so it needn't be nearer the real one than the gap without.", "The ground state's values with spin–orbit coupling are our DFT code's without it, plus the changes that VASP finds in r²SCAN, since our DFT code can't add it with our PAW files that hold 4f electrons in the core."], "caution": "The crystal's structure or ground state is in some doubt; see the notes after the results.", "values": {"mean_charges_e": {"Sm": 2.23, "Re": 1.95, "O": -1.28}, "charges_of_unlike_sites_e": {"O1": -1.37, "O2": -1.38, "O3": -1.26, "O4": -1.26}, "mean_basin_volumes_Å3": {"Sm": 14.9, "Re": 12.4, "O": 13.0}}, "structure": {"origin_choice": 2, "cell": {"a": 8.633, "c": 5.76}, "sites": [["Sm", "8g", 0.0996, 0.6078, 0.2495], ["Re", "2c", 0.25, 0.25, 0.1537], ["Re", "2c", 0.25, 0.25, 0.5411], ["O", "2a", 0.25, 0.75, 0], ["O", "2b", 0.25, 0.75, 0.5], ["O", "8g", 0.0504, 0.3411, 0.1005], ["O", "8g", 0.0507, 0.1605, 0.6029]], "relaxed_in": "r²SCAN", "starting_structure": "a calculated one from the Materials Project"}, "ground_state": {"method": "r²SCAN", "program": "our DFT code", "energy_above_hull_meV_per_atom": 0, "magnetic_order_without_4f_moments": "none"}, "notes_on_the_results": {"notes": ["The remaining notes are on the crystal's structure and ground state.", "The ground state's band edges weren't searched for again with spin–orbit coupling, so its gap with that may be too wide."]}, "run_times": {"this_property": ["Our DFT code, r²SCAN single point with Bader charges (32 atoms, 90 k-points): 23 s on 16 vCPUs (AMD EPYC)."]}}